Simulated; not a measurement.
{"formula": "BaIr4In2Ge4", "space_group": "I-42m", "property": "spin–orbit splittings at the band edges", "method": {"name": "r²SCAN with spin–orbit coupling", "program": "dft", "known_error": "In our tests on 11 semiconductors with no atom heavier than tellurium, r²SCAN's split-off energies were typically 5% under the measured ones (in Carrier and Wei, arXiv:cond-mat/0403409), while its gaps are usually too narrow, and its spin splittings have had only one test against measurement (Sakano et al., arXiv:1205.3005)."}, "notes": ["The bands, and so the gap, were made self-consistent with spin–orbit coupling, with no atom moved.", "Coordinates of k are in the reciprocal axes of the conventional cell.", "The remaining notes are on the crystal's structure and ground state.", "In an intermetallic compound, boride, carbide or silicide of a transition metal, the gap in r²SCAN can be too wide as well as too narrow."], "caution": "Some of these results are doubtful; see the notes after them.", "values": {"r²SCAN_gap_without_the_coupling_eV": 0.34, "r²SCAN_gap_with_the_coupling_eV": 0.28, "valence_top_at": "near k = (0.47, 0.47, 0)", "conduction_bottom_at": "near k = (0.4, 0, 0)", "valence_spin_splitting_meV": 51, "valence_spin_splitting_coefficient_α_eV_Å": 0.75, "conduction_spin_splitting_meV": 90}, "structure": {"cell": {"a": 7.023, "c": 8.747}, "sites": [["Ba", "2a", 0, 0, 0], ["Ir", "8i", 0.155, 0.155, 0.3953], ["In", "4c", 0, 0.5, 0], ["Ge", "8i", 0.1849, 0.1849, 0.6906]], "relaxed_in": "r²SCAN", "starting_structure": "a calculated one, made by putting other elements into a structure from the Materials Project or the Crystallography Open Database and relaxing it with the learned potential PET-OMat"}, "ground_state": {"method": "r²SCAN", "program": "dft", "energy_above_hull_meV_per_atom": 0, "magnetic_order": "none"}, "notes_on_the_results": {"notes": ["r²SCAN's gap with the coupling, 0.28 eV, is well under HSE06's with spin–orbit coupling, 0.53, which can make the spin splittings many times too large.", "Without the coupling, neither edge is a threefold level that lies clear of the other bands, so no split-off energy is given.", "Spins at the valence edge: the band's two branches lie 51 meV apart. The edge lies 0.035 Å⁻¹ from the zone-boundary point k = (0.5, 0.5, 0), where time reversal makes them meet, and 12 meV higher than the band there. Near that point they part by 2αk, with a linear coefficient α of 0.75 eV Å along [1 1 0], 0.40 along [1 −1 0], and next to nothing at right angles to both. The spins circle round the point at right angles to k, in Rashba's pattern. Their component along any one axis makes up at most 80% of their squared length, with each direction of k weighted by its splitting squared. The points that are equivalent to it, or nearly, have other axes, and over them all the share is 50%. Rashba's pattern makes up 90% of the spins' squared length, with the same weights.", "Spins at the conduction edge: the band's two branches lie 90 meV apart. The edge is a valley away from the k-points at which time reversal makes them meet, so it has no linear coefficient. Of such points the band comes nearest to the edge at Γ, 60 meV higher, near which its branches part by 2αk, with α of 0.46 eV Å across [0 0 1] and next to nothing along it."]}, "run_times": {"this_property": ["r²SCAN+SOC single point with band energies (11 atoms, 75 k-points, with a search for the band edges over many further k-points): 41 s on 16 vCPUs (AMD EPYC)."]}}